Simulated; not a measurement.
{"formula": "KMg3(CO3)4", "space_group": "R32", "property": "band gap", "method": {"name": "HSE06, without phonons or spin–orbit coupling", "program": "dft", "known_error": "We have no test on such magnets, and in our tests on 44 magnetic insulators of 3d metals HSE06 missed the measured gap by 0.7 eV on average."}, "notes": ["Coordinates of k are in the reciprocal axes of the conventional cell.", "The remaining notes are on the crystal's structure and ground state.", "Without a U, r²SCAN can turn an insulating oxide or halide with moments into a metal.", "r²SCAN can give a metal moments that are too large, or that the real one lacks, and can choose the wrong order."], "caution": "The crystal's structure or ground state is in some doubt; see the notes after the results.", "structure": {"cell": {"a": 9.538, "c": 8.152}, "sites": [["K", "3a", 0, 0, 0], ["Mg", "9d", 0.5506, 0, 0], ["C", "3b", 0, 0, 0.5], ["C", "9e", 0.4513, 0, 0.5], ["O", "9e", 0.5876, 0, 0.5], ["O", "9e", 0.8655, 0, 0.5], ["O", "18f", 0.0115, 0.2157, 0.2027]], "relaxed_in": "r²SCAN", "starting_structure": "a calculated one from the Alexandria database"}, "values": {"band_gap_eV": 0.05, "gap_type": "direct", "valence_top_at": "zone-boundary point k = (0, 1, 0.5)", "conduction_bottom_at": "zone-boundary point k = (0, 1, 0.5)", "least_direct_gap_eV": 0.05}, "ground_state": {"method": "r²SCAN", "program": "dft", "energy_above_hull_meV_per_atom": 50, "band_gap_eV": 0.0, "magnetic_order": "ferromagnetic", "kind_of_order_is_decided_in_this_method": false}, "notes_on_the_results": {"notes": ["Both edges belong to the minority spin.", "The remaining notes are on the crystal's structure and ground state.", "The magnetic order is undecided, since a rougher run with opposed spins, which are slight within the atomic spheres, ended near or below parallel spins and wasn't followed up.", "The ground state's Fermi level lies about 0.1 eV below a gap of about 5.6 eV, with 1 hole between them for every 20 atoms. A functional without exact exchange, or a high symmetry, can spread out a carrier that the real crystal traps."]}, "run_times": {"this_property": ["HSE06 single point with band energies, 2 runs (20 atoms, 100 k-points, bands at 3 k-points, spin-polarised): 1.8 to 3.4 min each on 16 vCPUs."]}}